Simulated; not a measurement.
{"formula": "CaFe2SnO6", "space_group": "R3", "property": "Mössbauer parameters", "of": {"nucleus": "119Sn"}, "method": {"name": "r²SCAN", "program": "dft", "known_error": "In our tests its isomer shifts missed 27 measured ones by 0.12 mm/s on average, and its splittings were typically a quarter off, and too large for tin(II)."}, "notes": ["The parameters are for atoms at rest. Velocities are for the γ ray of 23.87 keV. They are calculated without the U, on the structure and in the magnetic order that r²SCAN+U gave. The splitting has the sign of eQVzz, for the excited level's tabulated quadrupole moment Q of −132 mb (Stone, IAEA, INDC(NDS)-0833, 2021).", "The hyperfine field rests on the calculated magnetic order, leaves out its orbital and dipolar parts, and isn't given as a value. At Sb in Pd₂MnSb it was 15% too large (Phys. Rev. C 13, OSTI 7362589).", "The isomer shift is against CaSnO₃ or SnO₂, from the density at the nucleus by a straight line that is fitted to the measured shifts of 27 sites. How well it ranks similar crystals hasn't been tested.", "Spin–orbit coupling is left out, which can move the gradients at and beside Sn. In our tests it moved some heavy elements' by next to nothing, and Bi's in Bi₂Se₃ by over half.", "The gradients are those of the magnetic state, whose order, uneven filling of the orbitals or slight distortion can give a site a gradient or an asymmetry that the structure's symmetry forbids.", "The remaining notes are on the crystal's structure and ground state.", "In our tests on oxides, the gap in r²SCAN with a U missed measured ones by 0.5 eV on average, and was about as often too wide as too narrow.", "r²SCAN+U can choose the wrong magnetic order, or give one to a crystal that really has none."], "structure": {"cell": {"a": 5.319, "c": 14.091}, "sites": [["Ca", "3a", 0, 0, 0], ["Fe", "3a", 0, 0, 0.2222], ["Fe", "3a", 0, 0, 0.7252], ["Sn", "3a", 0, 0, 0.5162], ["O", "9b", 0.0268, 0.3425, 0.7918], ["O", "9b", 0.0843, 0.7288, 0.2868]], "relaxed_in": "r²SCAN+U (U = 2.5 eV on Fe)", "starting_structure": "a calculated one from the Alexandria database"}, "values": {"sites": {"Sn": {"isomer_shift_mm_per_s": 0.26, "quadrupole_splitting_mm_per_s": -0.28, "Vzz_1e21_V_per_m2": 3.32, "asymmetry": 0, "Vzz_axis": "along c", "contact_hyperfine_field_T": null}}}, "ground_state": {"method": "r²SCAN+U", "program": "dft", "energy_above_hull_meV_per_atom": 44, "magnetic_order": "ferrimagnetic"}, "notes_on_the_results": {"notes": ["At Sn the calculation gives a contact hyperfine field of size 3.3 T.", "By Löwdin's projections, Sn's valence shell holds 0.86 s and 1.51 p electrons, of which the p orbital along the axis of Vzz holds 0.49 electrons, and the two across it 0.51 each on average. These counts move charge from anions to cations, so they compare only between sites with like neighbours, and to about 0.03 electron. In our tests an imbalance of under 0.2 electron followed the gradient poorly. In a few test crystals an s electron was worth about +3.6 mm/s of shift, and a p electron −0.4.", "The remaining notes are on the crystal's structure and ground state.", "The crystal's relaxation began in space group P1 with 10 atoms in the primitive cell, and ended within 0.03 Å of the higher symmetry of space group R3.", "Its opposed Fe moments are equal, as in an antiferromagnet, and it counts as ferrimagnetic only because no symmetry relates their sites."]}, "run_times": {"this_property": ["r²SCAN single point, 2 runs (10 atoms, spin-polarised): 11 s (98 k-points) and 22 s (7×7×7 k-mesh) on 4 vCPUs (AMD EPYC).", "r²SCAN single point with electric field gradients (10 atoms, 7×7×7 k-mesh, spin-polarised): 44 s on 4 vCPUs (AMD EPYC).", "r²SCAN single point (10 atoms, 7×7×7 k-mesh, spin-polarised): 56 s on 4 vCPUs (AMD EPYC).", "Together these used 8.9 vCPU-minutes."]}}